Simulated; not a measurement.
{"formula": "HgPdBr6", "space_group": "C2/m", "property": "effective masses", "method": {"name": "r²SCAN+rVV10 without spin–orbit coupling or phonons, as the bare bands' conductivity masses, averaged over each edge's carriers at 300 K", "program": "The DFT code and BoltzTraP2 26.3.1"}, "notes": ["A carrier's mass is the harmonic mean over directions.", "The distance to the next band is the least at one k-point, among the states within 0.1 eV of the edge.", "Spin–orbit coupling on its heavy atoms can change the masses markedly.", "Coordinates of k are in the reciprocal axes of the conventional cell."], "caution": "Some of these results are doubtful; see the notes after them.", "structure": {"cell": {"a": 6.727, "b": 10.723, "c": 6.593, "beta": 109.99}, "sites": [["Hg", "2a", 0, 0, 0], ["Pd", "2d", 0, 0.5, 0.5], ["Br", "4i", 0.2689, 0, 0.7255], ["Br", "8j", 0.2226, 0.3345, 0.7347]], "relaxed_in": "r²SCAN+rVV10", "starting_structure": "a calculated one from the Alexandria database"}, "values": {"electron_mass_mₑ": 1.1, "electron_masses_by_direction_mₑ": {"at 16° from a": 0.85, "along b": 1.1, "at 16° from the normal to the ab plane": 1.8}, "electron_mass_within_layers_mₑ": 1.2, "electron_density_of_states_mass_mₑ": 2.8, "effective_density_of_conduction_states_at_300_K_per_cm3": 1.2e+20, "conduction_bottom_at": "near k = (0.29, 0, −0.29)", "distance_to_the_next_conduction_band_eV": 0.01, "hole_mass_mₑ": 1.7, "hole_masses_by_direction_mₑ": {"at 3° from [101]": 0.77, "at 4° from [10−1]": 3.4, "along b": 7.0}, "hole_mass_within_layers_mₑ": 1.2, "hole_density_of_states_mass_mₑ": 5.3, "effective_density_of_valence_states_at_300_K_per_cm3": 3.1e+20, "valence_top_at": "zone-boundary point k = (0, 1, 0)", "distance_to_the_next_valence_band_eV": 0.0}, "ground_state": {"method": "r²SCAN+rVV10", "program": "dft", "energy_above_hull_meV_per_atom": 55, "magnetic_order": "none"}, "notes_on_the_results": {"notes": ["The gap of these bands, 0.51 eV, is well under HSE06's with spin–orbit coupling, 1.10, so their edges may be other states than the real ones, or have other shapes.", "The remaining notes are on the crystal's structure and ground state.", "In our tests on compounds of Rh, Ir, Pd, Pt or Au with oxygen or a halogen, so narrow a gap in r²SCAN+rVV10 was typically 45 to 65% narrower than HSE06's, which may itself be too wide."], "on_the_method": {"known_error": "These bands' gap is far from HSE06's, which our tests don't cover, and a light band's mass can then be off by a factor of two or more."}}, "run_times": {"this_property": ["r²SCAN+rVV10 single point with band energies, 5 runs (8 atoms, 96 k-points): from 10 s (bands at 78 k-points) to 25 s (bands at 320 k-points) on 16 vCPUs (Intel Xeon), summing to 85 s.", "r²SCAN+rVV10 single point with band energies, 2 runs (8 atoms, 96 k-points): 10 s (bands at 2 k-points) and 14 s (bands at 10 k-points) on 4 vCPUs (Intel Xeon).", "BoltzTraP2, band interpolation and Boltzmann transport (8 atoms, 5 bands, 597 irreducible k-points): 27 s on 4 vCPUs (Intel Xeon).", "Together these used 26 vCPU-minutes."]}}